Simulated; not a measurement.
{"formula": "TbTiSi", "space_group": "P4/nmm", "property": "orbital make-up of the electronic states", "method": {"name": "r²SCAN, with Löwdin's projections of the states", "program": "our DFT code", "known_error": "In our tests on 61 crystals, our DFT code and VASP agreed within 0.05 eV on a centre and 1 point on a share nine times in ten, but another choice of orbitals often changes a share by 10 to 60% of itself, and typically moves a centre by 0.1 eV, or by 0.3 for an early metal's d and 0.7 for a metal's p."}, "notes": ["Our DFT code projects the states on free atoms' orbitals, made orthogonal by Löwdin's method, and our own script averages over energy, so counts and shares are approximate.", "A shell's centre is the mean energy of the middle 80% of its filled states, over all its element's atoms, and its marks are the means around their 10% and 90% points. Its count includes its share of the bonds, so a formally empty shell has one too.", "Energies are from the Fermi level, and states are counted down to −17 eV. A shell may have gaps between its marks, so its centre is a mean and needn't be a level. Weight in a distant band can pull a mark far out, and the centre too.", "Densities of states are of both spins, and are converged to about 5%, except beside narrow peaks and in dips. Those at the Fermi level are averaged over about 0.1 eV, so beside a steep edge they take in its tail.", "The rest of the states lies in shells that aren't named, such as most elements' outer s, or in no orbital, as between the atoms. Most metals' empty p shells aren't projected on, so their neighbours' counts and shares take in part of that weight.", "The d shell of Tb is wide enough to take in part of the neighbours' states, so its weight in the filled states and at the Fermi level can be too high.", "The remaining notes are on the crystal's structure and ground state.", "Tb is calculated as trivalent, with its 4f electrons held in the core, so their moment and levels are left out. Its PAW file is pslibrary's, regenerated with an added f projector that was set by agreement with VASP.", "r²SCAN can give a metal moments that are too large, or that the real one lacks, and can choose the wrong order."], "values": {"filled_shells": {"Tb 5d": {"electrons_per_atom": 2.2, "centre_eV": -1.73, "lower_mark_eV": -5.8, "upper_mark_eV": -0.3}, "Ti 3d": {"electrons_per_atom": 2.9, "centre_eV": -1.32, "lower_mark_eV": -3.7, "upper_mark_eV": -0.3}, "Si 3p": {"electrons_per_atom": 3.2, "centre_eV": -2.26, "lower_mark_eV": -3.7, "upper_mark_eV": -0.9}}, "states_at_the_fermi_level_per_eV_per_atom": 0.41, "mean_states_per_eV_per_atom_in_ranges_from_the_fermi_level": {"−1.5 to 0 eV": 0.79, "−0.3 to 0 eV": 0.59, "0 to 0.3 eV": 0.46, "0 to 1.5 eV": 0.67}, "shares_at_the_fermi_level_percent": {"Ti 3d": 44, "Tb 5d": 42, "Si 3p": 8, "the rest": 7}, "states_at_the_fermi_level_per_eV_per_atom_of_its_element": {"Tb 5d": 0.51, "Ti 3d": 0.53, "Si 3p": 0.097}}, "structure": {"origin_choice": 2, "cell": {"a": 4.021, "c": 7.707}, "sites": [["Tb", "2c", 0.25, 0.25, 0.3487], ["Ti", "2a", 0.75, 0.25, 0], ["Si", "2c", 0.25, 0.25, 0.7658]], "relaxed_in": "r²SCAN", "starting_structure": "a measured one from the Crystallography Open Database"}, "ground_state": {"method": "r²SCAN", "program": "our DFT code", "energy_above_hull_meV_per_atom": 0, "magnetic_order_without_4f_moments": "ferrimagnetic"}, "notes_on_the_results": {"notes": ["Within 1.5 eV of the Fermi level the density of states, per eV and atom and averaged over about 0.1 eV, is highest (1.44) at −0.50 eV. It stays above half of that from −0.88 to −0.23 eV. Within 1.5 eV of the Fermi level it is lowest (0.30) at −1.15 eV."]}, "run_times": {"this_property": ["Our DFT code, r²SCAN single point with density of states (24 atoms, 243 k-points, 768-point k-mesh for the density of states, spin-polarised): 3.1 min on 16 vCPUs (AMD EPYC)."]}}